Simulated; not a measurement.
{"material": "amorphous Hf₀.₆Ga₀.₄O₁.₁N₀.₄₇ on 4H-SiC", "family": "amorphous insulators on GaN and silicon carbide", "design": {"channel": "4H-SiC", "host": "Hf", "guest": "Ga", "share": 0.4, "nitrogen": 0.3}, "what": "one periodic stack of partly crystallised Hf₀.₆Ga₀.₄O₁.₁N₀.₄₇ and 4H-SiC(0001), with two interfaces", "formula": "Ga16Hf24C120H24N22O51Si120", "method": "Quenched from the melt with the learned potential PET-MAD, and partly relaxed in r²SCAN with the channel's inner planes held. The barriers use this stack's line-up, HSE06 edges for the channel, and dielectric-dependent PBE0 edges for the vibrating glass. The channel is two mirrored halves, whose backs are capped with hydrogen and face each other across a gap.", "check_against_measurements": {"summary": "Barriers for holes were compared with 18 photoemission values from three groups, mostly of simple oxides on GaN. A change of insulator within one group's values was 0.63 eV off, against 1.03 eV for predicting no change, but among the metal oxides alone it was hardly better than predicting no change. Barriers for electrons failed the same check (1.6 eV off, no better than no change), and oxynitrides, the interface's own dipole and the other properties are unchecked.", "properties": {"barrier for holes": {"bar": "missed, with an error in a change of 0.63 eV, where 0.5 was allowed and predicting no change gives 1.03", "least_change_taken_as_resolved": "0.65 eV"}}, "failed": {"barrier for electrons": "an error in a change of 1.63 eV, against a bar of 0.50 and 1.60 for predicting no change"}}, "known_limit": "Against 12 measured cases on GaN and SiC, ten of this method's conduction edges were within about 0.8 eV, as often high as low. MgO's was about 3 eV too low, and that of an oxide of Al and Ti 1.5 eV too high. So a change in the barrier for electrons between insulators was no better than predicting none.", "caveats": ["By our own rule, a cell is partly crystallised if its cations' strongest Bragg peak is over half a perfect crystal's. Glassy ones have 0.15 to 0.4 of it, and some lie between.", "The hybrid's gaps of these glasses can miss those of real films by about 2 eV either way. Silica's is 9.9 eV against a measured 8.9 (Afanas'ev and Stesmans, 2000), and MgO's barriers on GaN are 2.3 eV for holes and 0.1 for electrons, against a measured 1.2 and 2.8 (Supardan and colleagues, 2019)."], "against_photoemission": "This very pair wasn't compared. In the check's HfO₂ on 4H-SiC, the insulator's conduction edge over the channel's valence edge is 0.23 eV above one group's measured value, and the barrier for holes is 0.57 eV above one group's measured value. Nitrogen moves the valence edge, and this design may miss by another amount.", "quench_ps": 13.8, "partly_crystallised": true, "strongest_bragg_peak_of_the_cations": 0.52, "barriers_ev": {"electrons": 0.217, "holes": 0.968}, "r2scan_gap_at_one_k_point_ev": 2.867, "largest_force_left_ev_angstrom": 0.123, "structure_from_learned_potential": {"lattice_angstrom": [[9.228, 5.328, 0.0], [-9.228, 5.328, 0.0], [0.0, 0.0, 43.578]], "sites_fractional": [["Si", 0.005, 0.5045, 0.6284], ["Si", 0.171, 0.8358, 0.6293], ["Si", 0.0024, 0.0018, 0.629], ["Si", 0.1692, 0.3365, 0.6281], ["Si", 0.3367, 0.6687, 0.6282], ["Si", 0.3372, 0.1673, 0.6281], ["Si", 0.5051, 0.5051, 0.6277], ["Si", 0.6691, 0.8329, 0.6289], ["Si", 0.5009, 0.0004, 0.6292], ["Si", 0.678, 0.3374, 0.6311], ["Si", 0.8381, 0.6711, 0.6299], ["Si", 0.8339, 0.1654, 0.6274], ["C", 0.1706, 0.6689, 0.6143], ["C", 0.336, 0.0015, 0.6141], ["C", 0.1688, 0.1681, 0.6146], ["C", 0.3363, 0.5021, 0.6139], ["C", 0.5036, 0.8349, 0.6146], ["C", 0.5077, 0.3365, 0.616], ["C", 0.671, 0.6692, 0.6141], ["C", 0.8352, 0.9995, 0.6144], ["C", 0.6683, 0.1685, 0.6153], ["C", 0.8377, 0.5035, 0.6151], ["C", 0.0042, 0.837, 0.615], ["C", 0.0011, 0.335, 0.6144], ["Si", 0.1672, 0.667, 0.571], ["Si", 0.3335, 0.0, 0.571], ["Si", 0.1666, 0.1664, 0.5711], ["Si", 0.3337, 0.5004, 0.5708], ["Si", 0.5006, 0.8335, 0.5711], ["Si", 0.5021, 0.334, 0.5716], ["Si", 0.6674, 0.6672, 0.571], ["Si", 0.8335, 0.9995, 0.5709], ["Si", 0.6666, 0.1673, 0.5713], ["Si", 0.8337, 0.5004, 0.5714], ["Si", 0.0008, 0.8341, 0.5714], ["Si", 0.0001, 0.3338, 0.5709], ["C", 0.1667, 0.5, 0.5568], ["C", 0.3333, 0.8333, 0.5568], ["C", 0.1667, 1.0, 0.5568], ["C", 0.3333, 0.3333, 0.5568], ["C", 0.5, 0.6667, 0.5568], ["C", 0.5, 0.1667, 0.5568], ["C", 0.6667, 0.5, 0.5568], ["C", 0.8333, 0.8333, 0.5568], ["C", 0.6667, 1.0, 0.5568], ["C", 0.8333, 0.3333, 0.5568], ["C", 0.0, 0.6667, 0.5568], ["C", 0.0, 0.1667, 0.5568], ["Si", 0.1667, 0.5, 0.5133], ["Si", 0.3333, 0.8333, 0.5133], ["Si", 0.1667, 1.0, 0.5133], ["Si", 0.3333, 0.3333, 0.5133], ["Si", 0.5, 0.6667, 0.5133], ["Si", 0.5, 0.1667, 0.5133], ["Si", 0.6667, 0.5, 0.5133], ["Si", 0.8333, 0.8333, 0.5133], ["Si", 0.6667, 1.0, 0.5133], ["Si", 0.8333, 0.3333, 0.5133], ["Si", 0.0, 0.6667, 0.5133], ["Si", 0.0, 0.1667, 0.5133], ["C", 0.1667, 0.6667, 0.4988], ["C", 0.3333, 0.0, 0.4988], ["C", 0.1667, 0.1667, 0.4988], ["C", 0.3333, 0.5, 0.4988], ["C", 0.5, 0.8333, 0.4988], ["C", 0.5, 0.3333, 0.4988], ["C", 0.6667, 0.6667, 0.4988], ["C", 0.8333, 0.0, 0.4988], ["C", 0.6667, 0.1667, 0.4988], ["C", 0.8333, 0.5, 0.4988], ["C", 0.0, 0.8333, 0.4988], ["C", 0.0, 0.3333, 0.4988], ["Si", 0.1667, 0.6667, 0.4555], ["Si", 0.3333, 0.0, 0.4555], ["Si", 0.1667, 0.1667, 0.4555], ["Si", 0.3333, 0.5, 0.4555], ["Si", 0.5, 0.8333, 0.4555], ["Si", 0.5, 0.3333, 0.4555], ["Si", 0.6667, 0.6667, 0.4555], ["Si", 0.8333, 0.0, 0.4555], ["Si", 0.6667, 0.1667, 0.4555], ["Si", 0.8333, 0.5, 0.4555], ["Si", 0.0, 0.8333, 0.4555], ["Si", 0.0, 0.3333, 0.4555], ["C", 1.0, 0.5, 0.4412], ["C", 0.1667, 0.8333, 0.4412], ["C", 0.0, 0.0, 0.4412], ["C", 0.1667, 0.3333, 0.4412], ["C", 0.3333, 0.6667, 0.4412], ["C", 0.3333, 0.1667, 0.4412], ["C", 0.5, 0.5, 0.4412], ["C", 0.6667, 0.8333, 0.4412], ["C", 0.5, 1.0, 0.4412], ["C", 0.6667, 0.3333, 0.4412], ["C", 0.8333, 0.6667, 0.4412], ["C", 0.8333, 0.1667, 0.4412], ["Si", 1.0, 0.5, 0.3977], ["Si", 0.1667, 0.8333, 0.3977], ["Si", 0.0, 0.0, 0.3977], ["Si", 0.1667, 0.3333, 0.3977], ["Si", 0.3333, 0.6667, 0.3977], ["Si", 0.3333, 0.1667, 0.3977], ["Si", 0.5, 0.5, 0.3977], ["Si", 0.6667, 0.8333, 0.3977], ["Si", 0.5, 1.0, 0.3977], ["Si", 0.6667, 0.3333, 0.3977], ["Si", 0.8333, 0.6667, 0.3977], ["Si", 0.8333, 0.1667, 0.3977], ["C", 0.1667, 0.6667, 0.3833], ["C", 0.3333, 0.0, 0.3833], ["C", 0.1667, 0.1667, 0.3833], ["C", 0.3333, 0.5, 0.3833], ["C", 0.5, 0.8333, 0.3833], ["C", 0.5, 0.3333, 0.3833], ["C", 0.6667, 0.6667, 0.3833], ["C", 0.8333, 0.0, 0.3833], ["C", 0.6667, 0.1667, 0.3833], ["C", 0.8333, 0.5, 0.3833], ["C", 0.0, 0.8333, 0.3833], ["C", 0.0, 0.3333, 0.3833], ["H", 0.1667, 0.6667, 0.3587], ["H", 0.3333, 0.0, 0.3587], ["H", 0.1667, 0.1667, 0.3587], ["H", 0.3333, 0.5, 0.3587], ["H", 0.5, 0.8333, 0.3587], ["H", 0.5, 0.3333, 0.3587], ["H", 0.6667, 0.6667, 0.3587], ["H", 0.8333, 0.0, 0.3587], ["H", 0.6667, 0.1667, 0.3587], ["H", 0.8333, 0.5, 0.3587], ["H", 0.0, 0.8333, 0.3587], ["H", 0.0, 0.3333, 0.3587], ["Si", 0.993, 0.4983, 0.9993], ["Si", 0.1614, 0.8332, 0.0019], ["Si", 0.9975, 0.9987, 0.0007], ["Si", 0.1628, 0.3352, 0.9991], ["Si", 0.3294, 0.6678, 0.9991], ["Si", 0.3272, 0.1643, 0.9999], ["Si", 0.4928, 0.4993, 0.9991], ["Si", 0.668, 0.8334, 0.9993], ["Si", 0.4951, 0.9964, 0.0003], ["Si", 0.6576, 0.3272, 0.9981], ["Si", 0.8257, 0.6635, 0.0005], ["Si", 0.8315, 0.1628, 0.9997], ["C", 0.1628, 0.6647, 0.0142], ["C", 0.3308, 0.9997, 0.0149], ["C", 0.1638, 0.1687, 0.0139], ["C", 0.3286, 0.5008, 0.0135], ["C", 0.4977, 0.8314, 0.0134], ["C", 0.4949, 0.3329, 0.0134], ["C", 0.6605, 0.6643, 0.0142], ["C", 0.8309, 0.9984, 0.0149], ["C", 0.6632, 0.1639, 0.0134], ["C", 0.8262, 0.496, 0.0138], ["C", 0.9937, 0.8303, 0.0149], ["C", 0.9964, 0.3327, 0.0139], ["Si", 0.1662, 0.6659, 0.0577], ["Si", 0.3334, 0.0003, 0.058], ["Si", 0.1663, 0.1675, 0.0576], ["Si", 0.3325, 0.5002, 0.0575], ["Si", 0.4996, 0.8328, 0.0575], ["Si", 0.4995, 0.3337, 0.0573], ["Si", 0.6655, 0.6661, 0.0577], ["Si", 0.8328, 0.9997, 0.0579], ["Si", 0.6662, 0.1664, 0.0573], ["Si", 0.8319, 0.499, 0.0574], ["Si", 0.9985, 0.8325, 0.0581], ["Si", 0.9995, 0.3332, 0.0575], ["C", 0.1667, 0.5, 0.0721], ["C", 0.3333, 0.8333, 0.0721], ["C", 0.1667, 1.0, 0.0721], ["C", 0.3333, 0.3333, 0.0721], ["C", 0.5, 0.6667, 0.0721], ["C", 0.5, 0.1667, 0.0721], ["C", 0.6667, 0.5, 0.0721], ["C", 0.8333, 0.8333, 0.0721], ["C", 0.6667, 1.0, 0.0721], ["C", 0.8333, 0.3333, 0.0721], ["C", 0.0, 0.6667, 0.0721], ["C", 0.0, 0.1667, 0.0721], ["Si", 0.1667, 0.5, 0.1156], ["Si", 0.3333, 0.8333, 0.1156], ["Si", 0.1667, 1.0, 0.1156], ["Si", 0.3333, 0.3333, 0.1156], ["Si", 0.5, 0.6667, 0.1156], ["Si", 0.5, 0.1667, 0.1156], ["Si", 0.6667, 0.5, 0.1156], ["Si", 0.8333, 0.8333, 0.1156], ["Si", 0.6667, 1.0, 0.1156], ["Si", 0.8333, 0.3333, 0.1156], ["Si", 0.0, 0.6667, 0.1156], ["Si", 0.0, 0.1667, 0.1156], ["C", 0.1667, 0.6667, 0.13], ["C", 0.3333, 0.0, 0.13], ["C", 0.1667, 0.1667, 0.13], ["C", 0.3333, 0.5, 0.13], ["C", 0.5, 0.8333, 0.13], ["C", 0.5, 0.3333, 0.13], ["C", 0.6667, 0.6667, 0.13], ["C", 0.8333, 0.0, 0.13], ["C", 0.6667, 0.1667, 0.13], ["C", 0.8333, 0.5, 0.13], ["C", 0.0, 0.8333, 0.13], ["C", 0.0, 0.3333, 0.13], ["Si", 0.1667, 0.6667, 0.1733], ["Si", 0.3333, 0.0, 0.1733], ["Si", 0.1667, 0.1667, 0.1733], ["Si", 0.3333, 0.5, 0.1733], ["Si", 0.5, 0.8333, 0.1733], ["Si", 0.5, 0.3333, 0.1733], ["Si", 0.6667, 0.6667, 0.1733], ["Si", 0.8333, 0.0, 0.1733], ["Si", 0.6667, 0.1667, 0.1733], ["Si", 0.8333, 0.5, 0.1733], ["Si", 0.0, 0.8333, 0.1733], ["Si", 0.0, 0.3333, 0.1733], ["C", 1.0, 0.5, 0.1877], ["C", 0.1667, 0.8333, 0.1877], ["C", 0.0, 0.0, 0.1877], ["C", 0.1667, 0.3333, 0.1877], ["C", 0.3333, 0.6667, 0.1877], ["C", 0.3333, 0.1667, 0.1877], ["C", 0.5, 0.5, 0.1877], ["C", 0.6667, 0.8333, 0.1877], ["C", 0.5, 1.0, 0.1877], ["C", 0.6667, 0.3333, 0.1877], ["C", 0.8333, 0.6667, 0.1877], ["C", 0.8333, 0.1667, 0.1877], ["Si", 1.0, 0.5, 0.2311], ["Si", 0.1667, 0.8333, 0.2311], ["Si", 0.0, 0.0, 0.2311], ["Si", 0.1667, 0.3333, 0.2311], ["Si", 0.3333, 0.6667, 0.2311], ["Si", 0.3333, 0.1667, 0.2311], ["Si", 0.5, 0.5, 0.2311], ["Si", 0.6667, 0.8333, 0.2311], ["Si", 0.5, 1.0, 0.2311], ["Si", 0.6667, 0.3333, 0.2311], ["Si", 0.8333, 0.6667, 0.2311], ["Si", 0.8333, 0.1667, 0.2311], ["C", 0.1667, 0.6667, 0.2456], ["C", 0.3333, 0.0, 0.2456], ["C", 0.1667, 0.1667, 0.2456], ["C", 0.3333, 0.5, 0.2456], ["C", 0.5, 0.8333, 0.2456], ["C", 0.5, 0.3333, 0.2456], ["C", 0.6667, 0.6667, 0.2456], ["C", 0.8333, 0.0, 0.2456], ["C", 0.6667, 0.1667, 0.2456], ["C", 0.8333, 0.5, 0.2456], ["C", 0.0, 0.8333, 0.2456], ["C", 0.0, 0.3333, 0.2456], ["H", 0.1667, 0.6667, 0.2701], ["H", 0.3333, 0.0, 0.2701], ["H", 0.1667, 0.1667, 0.2701], ["H", 0.3333, 0.5, 0.2701], ["H", 0.5, 0.8333, 0.2701], ["H", 0.5, 0.3333, 0.2701], ["H", 0.6667, 0.6667, 0.2701], ["H", 0.8333, 0.0, 0.2701], ["H", 0.6667, 0.1667, 0.2701], ["H", 0.8333, 0.5, 0.2701], ["H", 0.0, 0.8333, 0.2701], ["H", 0.0, 0.3333, 0.2701], ["O", 0.327, 0.6752, 0.9594], ["N", 0.253, 0.8636, 0.9017], ["Hf", 0.0558, 0.8351, 0.8851], ["Ga", 0.8684, 0.5446, 0.6896], ["N", 0.1777, 0.1912, 0.7228], ["N", 0.4428, 0.6034, 0.8342], ["Hf", 0.3806, 0.6451, 0.7545], ["Hf", 0.4833, 0.1506, 0.7482], ["Hf", 0.4031, 0.9923, 0.8694], ["Ga", 0.1417, 0.4841, 0.6948], ["Ga", 0.1586, 0.0485, 0.8114], ["O", 0.1882, 0.2215, 0.8397], ["Hf", 0.6709, 0.5313, 0.7501], ["O", 0.7133, 0.3478, 0.67], ["O", 0.6505, 0.3541, 0.7784], ["N", 0.6785, 0.8357, 0.9598], ["N", 0.5011, 0.6785, 0.9076], ["N", 0.9781, 0.3172, 0.7139], ["O", 0.87, 0.8383, 0.8994], ["O", 0.1552, 0.5292, 0.9065], ["O", 0.6438, 0.1454, 0.7241], ["Hf", 0.5572, 0.8737, 0.9295], ["O", 0.3391, 0.1761, 0.6656], ["O", 0.325, 0.0676, 0.8345], ["Ga", 0.26, 0.2072, 0.8788], ["Ga", 0.7882, 0.2512, 0.6959], ["Ga", 0.9892, 0.4984, 0.8786], ["O", 0.7381, 0.9791, 0.9055], ["O", 0.3438, 0.396, 0.8923], ["N", 0.7344, 0.7054, 0.843], ["O", 0.0886, 0.8644, 0.7888], ["N", 0.8472, 0.0118, 0.7268], ["O", 0.1635, 0.3533, 0.9603], ["Hf", 0.1683, 0.6324, 0.8209], ["Hf", 0.4678, 0.1464, 0.9358], ["Ga", 0.5065, 0.6784, 0.6915], ["O", 0.4969, 0.5124, 0.6658], ["O", 0.341, 0.6718, 0.6665], ["N", 0.8298, 0.056, 0.8478], ["Hf", 0.0864, 0.7175, 0.7546], ["Hf", 0.3444, 0.3333, 0.6901], ["Ga", 0.8301, 0.8927, 0.8595], ["N", 0.9811, 0.578, 0.7912], ["O", 0.6694, 0.8199, 0.667], ["O", 0.6058, 0.1544, 0.8492], ["O", 0.0046, 0.0006, 0.9638], ["O", 0.4939, 0.3812, 0.8378], ["N", 0.8446, 0.6809, 0.6687], ["Hf", 0.9749, 0.2247, 0.8224], ["Hf", 0.5239, 0.224, 0.8168], ["O", 0.4931, 0.9921, 0.6663], ["O", 0.9768, 0.6529, 0.9114], ["Hf", 0.771, 0.1616, 0.88], ["N", 0.1692, 0.3388, 0.6676], ["N", 0.8744, 0.2398, 0.7812], ["O", 0.972, 0.2234, 0.908], ["O", 0.9893, 0.0047, 0.6679], ["Hf", 0.7916, 0.4856, 0.9339], ["Hf", 0.0002, 0.2003, 0.7522], ["O", 0.4851, 0.3431, 0.7276], ["Ga", 0.0028, 0.175, 0.6883], ["N", 0.9848, 0.4981, 0.9594], ["N", 0.3078, 0.9718, 0.7293], ["N", 0.4927, 0.8126, 0.7213], ["Hf", 0.331, 0.4147, 0.8148], ["Hf", 0.8375, 0.8324, 0.6989], ["Ga", 0.443, 0.8762, 0.7995], ["O", 0.8034, 0.6501, 0.9626], ["O", 0.0086, 0.5117, 0.6668], ["O", 0.4739, 0.5113, 0.7735], ["Hf", 0.934, 0.0264, 0.9247], ["Hf", 0.3185, 0.5031, 0.9265], ["O", 0.348, 0.2043, 0.7828], ["O", 0.4884, 0.9881, 0.9616], ["O", 0.3251, 0.1544, 0.9625], ["O", 0.6639, 0.5405, 0.9085], ["Ga", 0.6169, 0.7037, 0.8087], ["N", 0.5719, 0.8135, 0.7818], ["N", 0.5224, 0.0617, 0.7838], ["O", 0.1855, 0.836, 0.6663], ["O", 0.4074, 0.1737, 0.8928], ["O", 0.9997, 0.8326, 0.725], ["O", 0.1588, 0.833, 0.9649], ["O", 0.1856, 0.6528, 0.7194], ["O", 0.3577, 0.8264, 0.8384], ["Ga", 0.3229, 0.3226, 0.7538], ["O", 0.4794, 0.5098, 0.9608], ["O", 0.8266, 0.365, 0.9031], ["N", 0.857, 0.5239, 0.7332], ["O", 0.0427, 0.1122, 0.7908], ["O", 0.7624, 0.6724, 0.7837], ["Ga", 0.1612, 0.0109, 0.7233], ["O", 0.1115, 0.0552, 0.899], ["Hf", 0.9202, 0.714, 0.817], ["Hf", 0.1614, 0.6998, 0.9348], ["Ga", 0.6465, 0.6621, 0.9388], ["O", 0.3437, 0.5119, 0.7145], ["O", 0.0202, 0.9105, 0.8426], ["Ga", 0.854, 0.4003, 0.7712], ["O", 0.8465, 0.1602, 0.9621], ["O", 0.8314, 0.1538, 0.6652], ["O", 0.916, 0.3357, 0.8524], ["O", 0.6571, 0.6666, 0.7189], ["O", 0.1545, 0.442, 0.8249], ["O", 0.2097, 0.3965, 0.7692], ["N", 0.0312, 0.6621, 0.8522], ["Ga", 0.9802, 0.3318, 0.9421], ["Hf", 0.3405, 0.8532, 0.6958], ["N", 0.2684, 0.7218, 0.7789], ["Hf", 0.5459, 0.5626, 0.8701], ["Hf", 0.6575, 0.9735, 0.7474], ["N", 0.6387, 0.3119, 0.9584], ["O", 0.5574, 0.0499, 0.9042]]}, "structure_after_r2scan": {"lattice_angstrom": [[9.228, 5.328, 0.0], [-9.228, 5.328, 0.0], [0.0, 0.0, 43.578]], "sites_fractional": [["Si", 0.0048, 0.5032, 0.6285], ["Si", 0.1713, 0.8349, 0.6296], ["Si", 0.0023, 0.0006, 0.6291], ["Si", 0.1692, 0.3353, 0.6285], ["Si", 0.3371, 0.668, 0.6282], ["Si", 0.3368, 0.1661, 0.6282], ["Si", 0.5049, 0.504, 0.6277], ["Si", 0.6693, 0.832, 0.629], ["Si", 0.5013, 0.9996, 0.6293], ["Si", 0.6776, 0.3359, 0.631], ["Si", 0.8379, 0.6695, 0.63], ["Si", 0.8337, 0.1643, 0.6278], ["C", 0.1706, 0.668, 0.6144], ["C", 0.3363, 0.0008, 0.6142], ["C", 0.1688, 0.1672, 0.6147], ["C", 0.3362, 0.5013, 0.614], ["C", 0.5039, 0.8343, 0.6147], ["C", 0.5072, 0.3354, 0.616], ["C", 0.6708, 0.668, 0.6141], ["C", 0.8354, 0.9989, 0.6145], ["C", 0.6683, 0.1672, 0.6152], ["C", 0.8377, 0.5023, 0.615], ["C", 0.0043, 0.8358, 0.6152], ["C", 0.0011, 0.3339, 0.6146], ["Si", 0.1673, 0.6669, 0.5711], ["Si", 0.3335, 0.9999, 0.5712], ["Si", 0.1665, 0.1662, 0.5712], ["Si", 0.3336, 0.5003, 0.5709], ["Si", 0.5007, 0.8334, 0.5712], ["Si", 0.5021, 0.3338, 0.5716], ["Si", 0.6675, 0.6669, 0.5711], ["Si", 0.8334, 0.9993, 0.5711], ["Si", 0.6665, 0.167, 0.5714], ["Si", 0.8337, 0.5003, 0.5715], ["Si", 0.0009, 0.834, 0.5715], ["Si", 0.0001, 0.3336, 0.5711], ["C", 0.1667, 0.5, 0.5568], ["C", 0.3333, 0.8333, 0.5568], ["C", 0.1667, 1.0, 0.5568], ["C", 0.3333, 0.3333, 0.5568], ["C", 0.5, 0.6667, 0.5568], ["C", 0.5, 0.1667, 0.5568], ["C", 0.6667, 0.5, 0.5568], ["C", 0.8333, 0.8333, 0.5568], ["C", 0.6667, 1.0, 0.5568], ["C", 0.8333, 0.3333, 0.5568], ["C", 0.0, 0.6667, 0.5568], ["C", 0.0, 0.1667, 0.5568], ["Si", 0.1667, 0.5, 0.5133], ["Si", 0.3333, 0.8333, 0.5133], ["Si", 0.1667, 1.0, 0.5133], ["Si", 0.3333, 0.3333, 0.5133], ["Si", 0.5, 0.6667, 0.5133], ["Si", 0.5, 0.1667, 0.5133], ["Si", 0.6667, 0.5, 0.5133], ["Si", 0.8333, 0.8333, 0.5133], ["Si", 0.6667, 1.0, 0.5133], ["Si", 0.8333, 0.3333, 0.5133], ["Si", 0.0, 0.6667, 0.5133], ["Si", 0.0, 0.1667, 0.5133], ["C", 0.1667, 0.6667, 0.4988], ["C", 0.3333, 0.0, 0.4988], ["C", 0.1667, 0.1667, 0.4988], ["C", 0.3333, 0.5, 0.4988], ["C", 0.5, 0.8333, 0.4988], ["C", 0.5, 0.3333, 0.4988], ["C", 0.6667, 0.6667, 0.4988], ["C", 0.8333, 0.0, 0.4988], ["C", 0.6667, 0.1667, 0.4988], ["C", 0.8333, 0.5, 0.4988], ["C", 0.0, 0.8333, 0.4988], ["C", 0.0, 0.3333, 0.4988], ["Si", 0.1667, 0.6667, 0.4555], ["Si", 0.3333, 0.0, 0.4555], ["Si", 0.1667, 0.1667, 0.4555], ["Si", 0.3333, 0.5, 0.4555], ["Si", 0.5, 0.8333, 0.4555], ["Si", 0.5, 0.3333, 0.4555], ["Si", 0.6667, 0.6667, 0.4555], ["Si", 0.8333, 0.0, 0.4555], ["Si", 0.6667, 0.1667, 0.4555], ["Si", 0.8333, 0.5, 0.4555], ["Si", 0.0, 0.8333, 0.4555], ["Si", 0.0, 0.3333, 0.4555], ["C", 1.0, 0.5, 0.4412], ["C", 0.1667, 0.8333, 0.4412], ["C", 0.0, 0.0, 0.4412], ["C", 0.1667, 0.3333, 0.4412], ["C", 0.3333, 0.6667, 0.4412], ["C", 0.3333, 0.1667, 0.4412], ["C", 0.5, 0.5, 0.4412], ["C", 0.6667, 0.8333, 0.4412], ["C", 0.5, 1.0, 0.4412], ["C", 0.6667, 0.3333, 0.4412], ["C", 0.8333, 0.6667, 0.4412], ["C", 0.8333, 0.1667, 0.4412], ["Si", 1.0, 0.5, 0.3977], ["Si", 0.1667, 0.8333, 0.3977], ["Si", 0.0, 0.0, 0.3977], ["Si", 0.1667, 0.3333, 0.3977], ["Si", 0.3333, 0.6667, 0.3977], ["Si", 0.3333, 0.1667, 0.3977], ["Si", 0.5, 0.5, 0.3977], ["Si", 0.6667, 0.8333, 0.3977], ["Si", 0.5, 1.0, 0.3977], ["Si", 0.6667, 0.3333, 0.3977], ["Si", 0.8333, 0.6667, 0.3977], ["Si", 0.8333, 0.1667, 0.3977], ["C", 0.1667, 0.6667, 0.3833], ["C", 0.3333, 0.0, 0.3833], ["C", 0.1667, 0.1667, 0.3833], ["C", 0.3333, 0.5, 0.3833], ["C", 0.5, 0.8333, 0.3833], ["C", 0.5, 0.3333, 0.3833], ["C", 0.6667, 0.6667, 0.3833], ["C", 0.8333, 0.0, 0.3833], ["C", 0.6667, 0.1667, 0.3833], ["C", 0.8333, 0.5, 0.3833], ["C", 0.0, 0.8333, 0.3833], ["C", 0.0, 0.3333, 0.3833], ["H", 0.1667, 0.6667, 0.3587], ["H", 0.3333, 0.0, 0.3587], ["H", 0.1667, 0.1667, 0.3587], ["H", 0.3333, 0.5, 0.3587], ["H", 0.5, 0.8333, 0.3587], ["H", 0.5, 0.3333, 0.3587], ["H", 0.6667, 0.6667, 0.3587], ["H", 0.8333, 0.0, 0.3587], ["H", 0.6667, 0.1667, 0.3587], ["H", 0.8333, 0.5, 0.3587], ["H", 0.0, 0.8333, 0.3587], ["H", 0.0, 0.3333, 0.3587], ["Si", 0.9937, 0.4983, 0.9994], ["Si", 0.1618, 0.8326, 0.0018], ["Si", 0.9977, 0.9985, 0.0006], ["Si", 0.1637, 0.3345, 0.9995], ["Si", 0.3298, 0.6673, 0.9993], ["Si", 0.3281, 0.1637, 0.0001], ["Si", 0.4936, 0.499, 0.9993], ["Si", 0.6684, 0.8328, 0.9995], ["Si", 0.4957, 0.996, 0.0005], ["Si", 0.6581, 0.3267, 0.9983], ["Si", 0.8262, 0.6631, 0.0007], ["Si", 0.8321, 0.1627, 1.0], ["C", 0.1633, 0.6646, 0.0143], ["C", 0.3309, 0.999, 0.0149], ["C", 0.1643, 0.1678, 0.0139], ["C", 0.3294, 0.5005, 0.0137], ["C", 0.4981, 0.831, 0.0136], ["C", 0.4952, 0.3326, 0.0136], ["C", 0.6612, 0.6637, 0.0145], ["C", 0.8315, 0.9983, 0.015], ["C", 0.6637, 0.1634, 0.0136], ["C", 0.8269, 0.496, 0.0139], ["C", 0.9943, 0.8303, 0.0149], ["C", 0.9972, 0.3327, 0.0141], ["Si", 0.1662, 0.6658, 0.0576], ["Si", 0.3333, 0.0001, 0.0579], ["Si", 0.1664, 0.1673, 0.0575], ["Si", 0.3326, 0.5002, 0.0575], ["Si", 0.4996, 0.8327, 0.0574], ["Si", 0.4995, 0.3336, 0.0572], ["Si", 0.6655, 0.666, 0.0577], ["Si", 0.8329, 0.9996, 0.0578], ["Si", 0.6663, 0.1662, 0.0573], ["Si", 0.8319, 0.4988, 0.0574], ["Si", 0.9985, 0.8325, 0.0579], ["Si", 0.9996, 0.3332, 0.0575], ["C", 0.1667, 0.5, 0.0721], ["C", 0.3333, 0.8333, 0.0721], ["C", 0.1667, 1.0, 0.0721], ["C", 0.3333, 0.3333, 0.0721], ["C", 0.5, 0.6667, 0.0721], ["C", 0.5, 0.1667, 0.0721], ["C", 0.6667, 0.5, 0.0721], ["C", 0.8333, 0.8333, 0.0721], ["C", 0.6667, 1.0, 0.0721], ["C", 0.8333, 0.3333, 0.0721], ["C", 0.0, 0.6667, 0.0721], ["C", 0.0, 0.1667, 0.0721], ["Si", 0.1667, 0.5, 0.1156], ["Si", 0.3333, 0.8333, 0.1156], ["Si", 0.1667, 1.0, 0.1156], ["Si", 0.3333, 0.3333, 0.1156], ["Si", 0.5, 0.6667, 0.1156], ["Si", 0.5, 0.1667, 0.1156], ["Si", 0.6667, 0.5, 0.1156], ["Si", 0.8333, 0.8333, 0.1156], ["Si", 0.6667, 1.0, 0.1156], ["Si", 0.8333, 0.3333, 0.1156], ["Si", 0.0, 0.6667, 0.1156], ["Si", 0.0, 0.1667, 0.1156], ["C", 0.1667, 0.6667, 0.13], ["C", 0.3333, 0.0, 0.13], ["C", 0.1667, 0.1667, 0.13], ["C", 0.3333, 0.5, 0.13], ["C", 0.5, 0.8333, 0.13], ["C", 0.5, 0.3333, 0.13], ["C", 0.6667, 0.6667, 0.13], ["C", 0.8333, 0.0, 0.13], ["C", 0.6667, 0.1667, 0.13], ["C", 0.8333, 0.5, 0.13], ["C", 0.0, 0.8333, 0.13], ["C", 0.0, 0.3333, 0.13], ["Si", 0.1667, 0.6667, 0.1733], ["Si", 0.3333, 0.0, 0.1733], ["Si", 0.1667, 0.1667, 0.1733], ["Si", 0.3333, 0.5, 0.1733], ["Si", 0.5, 0.8333, 0.1733], ["Si", 0.5, 0.3333, 0.1733], ["Si", 0.6667, 0.6667, 0.1733], ["Si", 0.8333, 0.0, 0.1733], ["Si", 0.6667, 0.1667, 0.1733], ["Si", 0.8333, 0.5, 0.1733], ["Si", 0.0, 0.8333, 0.1733], ["Si", 0.0, 0.3333, 0.1733], ["C", 1.0, 0.5, 0.1877], ["C", 0.1667, 0.8333, 0.1877], ["C", 0.0, 0.0, 0.1877], ["C", 0.1667, 0.3333, 0.1877], ["C", 0.3333, 0.6667, 0.1877], ["C", 0.3333, 0.1667, 0.1877], ["C", 0.5, 0.5, 0.1877], ["C", 0.6667, 0.8333, 0.1877], ["C", 0.5, 1.0, 0.1877], ["C", 0.6667, 0.3333, 0.1877], ["C", 0.8333, 0.6667, 0.1877], ["C", 0.8333, 0.1667, 0.1877], ["Si", 1.0, 0.5, 0.2311], ["Si", 0.1667, 0.8333, 0.2311], ["Si", 0.0, 0.0, 0.2311], ["Si", 0.1667, 0.3333, 0.2311], ["Si", 0.3333, 0.6667, 0.2311], ["Si", 0.3333, 0.1667, 0.2311], ["Si", 0.5, 0.5, 0.2311], ["Si", 0.6667, 0.8333, 0.2311], ["Si", 0.5, 1.0, 0.2311], ["Si", 0.6667, 0.3333, 0.2311], ["Si", 0.8333, 0.6667, 0.2311], ["Si", 0.8333, 0.1667, 0.2311], ["C", 0.1667, 0.6667, 0.2456], ["C", 0.3333, 0.0, 0.2456], ["C", 0.1667, 0.1667, 0.2456], ["C", 0.3333, 0.5, 0.2456], ["C", 0.5, 0.8333, 0.2456], ["C", 0.5, 0.3333, 0.2456], ["C", 0.6667, 0.6667, 0.2456], ["C", 0.8333, 0.0, 0.2456], ["C", 0.6667, 0.1667, 0.2456], ["C", 0.8333, 0.5, 0.2456], ["C", 0.0, 0.8333, 0.2456], ["C", 0.0, 0.3333, 0.2456], ["H", 0.1667, 0.6667, 0.2701], ["H", 0.3333, 0.0, 0.2701], ["H", 0.1667, 0.1667, 0.2701], ["H", 0.3333, 0.5, 0.2701], ["H", 0.5, 0.8333, 0.2701], ["H", 0.5, 0.3333, 0.2701], ["H", 0.6667, 0.6667, 0.2701], ["H", 0.8333, 0.0, 0.2701], ["H", 0.6667, 0.1667, 0.2701], ["H", 0.8333, 0.5, 0.2701], ["H", 0.0, 0.8333, 0.2701], ["H", 0.0, 0.3333, 0.2701], ["O", 0.3271, 0.6733, 0.9597], ["N", 0.2524, 0.8627, 0.9014], ["Hf", 0.0561, 0.8323, 0.8851], ["Ga", 0.8676, 0.5414, 0.6894], ["N", 0.1792, 0.1879, 0.723], ["N", 0.445, 0.6031, 0.8342], ["Hf", 0.3851, 0.6426, 0.7546], ["Hf", 0.4847, 0.1469, 0.7485], ["Hf", 0.405, 0.9896, 0.8696], ["Ga", 0.1419, 0.4813, 0.6948], ["Ga", 0.1617, 0.0474, 0.8113], ["O", 0.1907, 0.2192, 0.8396], ["Hf", 0.6707, 0.5276, 0.7503], ["O", 0.7125, 0.3452, 0.6697], ["O", 0.6507, 0.3507, 0.7787], ["N", 0.6778, 0.8332, 0.9603], ["N", 0.5027, 0.6767, 0.9079], ["N", 0.9792, 0.3152, 0.7142], ["O", 0.8714, 0.8386, 0.8998], ["O", 0.1559, 0.5263, 0.907], ["O", 0.6439, 0.1424, 0.7241], ["Hf", 0.5598, 0.8732, 0.9298], ["O", 0.3386, 0.1746, 0.6658], ["O", 0.3267, 0.0658, 0.835], ["Ga", 0.2642, 0.206, 0.8785], ["Ga", 0.789, 0.251, 0.6962], ["Ga", 0.9906, 0.4945, 0.8784], ["O", 0.7411, 0.9813, 0.9064], ["O", 0.3452, 0.3943, 0.8925], ["N", 0.7386, 0.7028, 0.8433], ["O", 0.0941, 0.8627, 0.7891], ["N", 0.8485, 0.0093, 0.7267], ["O", 0.1658, 0.3526, 0.9608], ["Hf", 0.1724, 0.6303, 0.821], ["Hf", 0.471, 0.1463, 0.936], ["Ga", 0.5085, 0.6766, 0.6916], ["O", 0.4969, 0.5095, 0.6659], ["O", 0.3416, 0.67, 0.6666], ["N", 0.8328, 0.0551, 0.8485], ["Hf", 0.0958, 0.7203, 0.7547], ["Hf", 0.3457, 0.3314, 0.6902], ["Ga", 0.8349, 0.8916, 0.8592], ["N", 0.9852, 0.5768, 0.7907], ["O", 0.6709, 0.8188, 0.6671], ["O", 0.6079, 0.1537, 0.8494], ["O", 0.0048, 0.0006, 0.9638], ["O", 0.4961, 0.3799, 0.8385], ["N", 0.8437, 0.6777, 0.6689], ["Hf", 0.9761, 0.2225, 0.8224], ["Hf", 0.5253, 0.2218, 0.8171], ["O", 0.494, 0.9915, 0.6665], ["O", 0.978, 0.6538, 0.9119], ["Hf", 0.7713, 0.1599, 0.8803], ["N", 0.1697, 0.3366, 0.668], ["N", 0.8739, 0.2354, 0.7811], ["O", 0.9756, 0.2254, 0.9084], ["O", 0.99, 0.0029, 0.6679], ["Hf", 0.794, 0.4848, 0.9342], ["Hf", 0.0017, 0.1971, 0.7524], ["O", 0.4838, 0.3388, 0.7279], ["Ga", 0.0022, 0.1724, 0.6885], ["N", 0.9862, 0.4974, 0.9595], ["N", 0.3081, 0.9654, 0.7302], ["N", 0.496, 0.8104, 0.7213], ["Hf", 0.3336, 0.4131, 0.815], ["Hf", 0.8392, 0.8298, 0.6989], ["Ga", 0.4484, 0.8734, 0.7998], ["O", 0.8042, 0.648, 0.9629], ["O", 0.0088, 0.5095, 0.6669], ["O", 0.4742, 0.5073, 0.7737], ["Hf", 0.9381, 0.0282, 0.9244], ["Hf", 0.3202, 0.5006, 0.9268], ["O", 0.3472, 0.2002, 0.7835], ["O", 0.4897, 0.9878, 0.9619], ["O", 0.3291, 0.1544, 0.9627], ["O", 0.6654, 0.5395, 0.9089], ["Ga", 0.6222, 0.7026, 0.8091], ["N", 0.5764, 0.811, 0.7819], ["N", 0.5233, 0.0585, 0.7841], ["O", 0.1859, 0.8349, 0.6666], ["O", 0.4106, 0.1736, 0.893], ["O", 0.0018, 0.8298, 0.7249], ["O", 0.1595, 0.8302, 0.9649], ["O", 0.1869, 0.6503, 0.7192], ["O", 0.3603, 0.8243, 0.8387], ["Ga", 0.3233, 0.3178, 0.7541], ["O", 0.4813, 0.5096, 0.961], ["O", 0.8253, 0.3647, 0.9025], ["N", 0.8508, 0.5135, 0.7325], ["O", 0.0415, 0.1076, 0.7909], ["O", 0.7633, 0.6671, 0.784], ["Ga", 0.1646, 0.0079, 0.722], ["O", 0.1144, 0.0551, 0.8988], ["Hf", 0.9243, 0.7114, 0.8166], ["Hf", 0.1635, 0.6995, 0.9346], ["Ga", 0.6494, 0.6631, 0.9389], ["O", 0.3463, 0.5099, 0.7146], ["O", 0.0219, 0.9088, 0.8423], ["Ga", 0.8564, 0.3978, 0.7703], ["O", 0.8481, 0.1616, 0.9625], ["O", 0.8311, 0.152, 0.6656], ["O", 0.9164, 0.3322, 0.8522], ["O", 0.6597, 0.6643, 0.7192], ["O", 0.1561, 0.4396, 0.8248], ["O", 0.2102, 0.3916, 0.7693], ["N", 0.0323, 0.6582, 0.8523], ["Ga", 0.9844, 0.3328, 0.9426], ["Hf", 0.3425, 0.8506, 0.6954], ["N", 0.2733, 0.7197, 0.7791], ["Hf", 0.5493, 0.5609, 0.8703], ["Hf", 0.6599, 0.9718, 0.7474], ["N", 0.641, 0.3108, 0.9586], ["O", 0.5579, 0.0474, 0.9043]]}, "definitions": "The barrier for holes is the channel's valence edge less the insulator's, and that for electrons is the insulator's conduction edge less the channel's. By our own rule, the glass's valence edge passes over one filled level for every 20 anions, which in oxides usually puts it 0.2 to 0.7 eV under the highest, and with nitrogen can put it further. Its conduction edge passes over up to as many empty levels that are spread over fewer than ten atoms.", "run_times": ["r²SCAN and HSE06 on the channel's crystal (8 atoms): 8 s on 16 vCPUs (Intel Xeon).", "melt, quench and vibrations of the glass with PET-MAD, 6 runs (110 atoms): 937 to 1,235 s each on 4 vCPUs (Intel Xeon).", "r²SCAN relaxation of the glass in the DFT code, 6 runs (110 atoms): 159 to 661 s each on 16 vCPUs (AMD EPYC, Intel Xeon).", "levels of the glass in the DFT code, once with HSE06 and twice with dielectric-dependent PBE0, 6 runs (110 atoms): 504 to 989 s each on 16 vCPUs (AMD EPYC, Intel Xeon).", "melt and quench of the insulator on the channel with PET-MAD, 10 runs (281 atoms): 1,004 to 1,650 s each on 16 vCPUs (AMD EPYC).", "r²SCAN relaxation of the stack in the DFT code, 10 runs (377 atoms): 273 to 536 s each on 16 vCPUs (AMD EPYC, Intel Xeon)."]}